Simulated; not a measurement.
{"formula": "Ti3MoIr2", "space_group": "P4/mmm", "property": "relaxed structure and formation energy", "method": {"name": "r²SCAN", "program": "dft", "known_error": "On alloys and other crystals with few anions or none in our tests, it missed measured formation enthalpies by 0.05 eV per atom and volumes by 1.5% on average. Its competing phases and elements may have used any of our builds. Put on one zero, their energies agreed within 0.13 meV per atom in nine of ten, but about one magnetic run in fifty ended in another state."}, "notes": ["A learned potential took the relaxation's first steps, and DFT finished it. No distortion of lower symmetry was looked for, except any that an order of spins or orbitals brings, so the crystal may be unstable against one.", "The values with spin–orbit coupling rest on a further run, with no atom moved. All the others leave it out.", "The hull is built from a list of measured and predicted phases of these elements, in the same method. Most of those were relaxed by a learned potential and then loosely by DFT, which in a few left the potential's cell as it was.", "In our tests the cohesive energies of 22 transition metals missed by 0.4 eV per atom on average, and a compound carries its elements' errors in proportion.", "The states at the Fermi level are averaged over about 0.1 eV.", "A label such as Ti1 counts that element's sites, in the structure's order.", "The formation energy is relative to ω-Ti (lower in r²SCAN than its usual form), bcc Mo and fcc Ir."], "values": {"formation_energy_eV_per_atom": -0.731, "energy_above_hull_meV_per_atom": 80, "cohesive_energy_eV_per_atom": 6.39, "band_gap_eV": 0.0, "states_at_fermi_level_per_eV_per_atom": 0.65, "unenhanced_sommerfeld_coefficient_mJ_per_K2_per_mol_of_atoms": 1.52, "density_g_per_cm3": 11.45, "volume_Å3_per_atom": 15.08, "magnetic_order": "none", "formation_energy_with_spin_orbit_eV_per_atom": -0.726, "band_gap_with_spin_orbit_eV": 0.0, "states_at_fermi_level_with_spin_orbit_per_eV_per_atom": 0.64, "dimensions_of_bonding": 3, "is_polar": false, "nearest_neighbours_Å": {"Ti–Ir": 2.67, "Ti–Mo": 2.67}, "neighbours": {"Ti1": "8 Ir at 2.67 Å and 6 Ti (4 at 3.12 and 2 at 3.15 Å)", "Ti2": "4 Mo at 2.67 Å, 4 Ir at 2.75 Å and 6 Ti (1 at 3.02, 4 at 3.12 and 1 at 3.15 Å)", "Mo": "8 Ti at 2.67 Å, 4 Mo at 3.12 Å and 2 Ir at 3.15 Å", "Ir": "8 Ti (4 at 2.67 and 4 at 2.75 Å), 5 Ir (1 at 3.01 and 4 at 3.12 Å) and 1 Mo at 3.15 Å"}, "lowest_mixture_of_other_formulas": [{"formula": "Ti4MoIr3", "space_group": "I4/mmm", "share_of_atoms": 0.667, "formation_energy_eV_per_atom": -0.863, "structure_is_from": "Alexandria"}, {"formula": "Ti2MoIr", "space_group": "Fm-3m", "share_of_atoms": 0.333, "formation_energy_eV_per_atom": -0.68, "structure_is_from": "the Materials Project"}], "energy_above_that_mixture_meV_per_atom": 72}, "structure": {"cell": {"a": 3.116, "c": 9.319}, "sites": [["Ti", "1a", 0, 0, 0], ["Ti", "2g", 0, 0, 0.3381], ["Mo", "1d", 0.5, 0.5, 0.5], ["Ir", "2h", 0.5, 0.5, 0.1617]], "relaxed_in": "r²SCAN", "before_relaxation": {"source": "a calculated one from the Alexandria database", "space_group": "P4/mmm", "cell": {"a": 3.133, "c": 9.348}, "sites": [["Ti", "1a", 0, 0, 0], ["Ti", "2g", 0, 0, 0.3374], ["Mo", "1d", 0.5, 0.5, 0.5], ["Ir", "2h", 0.5, 0.5, 0.1619]]}}, "notes_on_the_results": {"notes": ["The crystal lies 80 meV per atom above another structure of this formula, one from Alexandria in space group Cmmm. That structure has a formation energy of −0.811 eV per atom and 15.0 Å³ per atom, and is listed with 6 atoms in its primitive cell. On its own mesh of k-points, that structure's gap is zero in r²SCAN.", "Weak moments appear on a coarse mesh of k-points, but not on the finest."]}, "run_times": {"relaxation_and_ground_state": ["The learned potential PET-MAD, first guess at the structure, which DFT may not use (6 atoms): 8 s on 4 vCPUs (AMD EPYC).", "r²SCAN single point, 15 runs: from 9 s (6 atoms, 384 k-points, light settings) to 49 s (12 atoms, 192 k-points, spin-polarised, light settings) on 4 vCPUs (Intel Xeon), summing to 6.4 min.", "r²SCAN relaxation (6 atoms, 392 k-points, spin-polarised, 5 steps): 16 s on 16 vCPUs (Intel Xeon).", "r²SCAN single point with band energies (6 atoms, 486 k-points, bands at 234 k-points): 36 s on 4 vCPUs (Intel Xeon).", "r²SCAN single point with density of states (6 atoms, 200 k-points, 1,600-point k-mesh for the density of states): 15 s on 4 vCPUs (Intel Xeon).", "r²SCAN+SOC single point with density of states (6 atoms, 200 k-points, 1,600-point k-mesh for the density of states): 18 s on 16 vCPUs (Intel Xeon).", "Together these used 39 vCPU-minutes."]}}